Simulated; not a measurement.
{"formula": "CuC6N2H4SCl", "space_group": "Ima2", "property": "refractive index and optical absorption", "method": {"name": "r²SCAN+rVV10 by independent particles, moved to HSE06's gap, without excitons, local fields, phonons or spin–orbit coupling", "program": "dft", "known_error": "In our tests on 54 crystals with direct gaps over 1.2 eV, it missed the refractive index measured below the gap by 3% on average, while Abbe numbers were about a quarter too high, and absorption near the edge was often only half the measured."}, "notes": ["The onsets share the error of HSE06's gap. In our tests on 80 compounds of Cu or Ag, HSE06 missed the measured gap by 0.35 eV on average, and was usually too narrow.", "Coordinates of k are in the reciprocal axes of the conventional cell.", "The remaining notes are on the crystal's structure and ground state.", "r²SCAN binds monovalent Cu in halides too weakly against divalent Cu and the metal, by 0.3 to 0.5 eV for each Cu atom in our tests against measurement. So it makes the real CuCl, CuBr and CuI unstable, and halides with less Cu too stable.", "r²SCAN+rVV10 puts Cu's and Ag's filled d levels too high, so such a compound's gap is typically 0.6 to 1.1 eV too narrow, and can close."], "caution": "Some of these results are doubtful; see the notes after them.", "values": {"refractive_index_at_long_wavelengths": 2.15, "electronic_permittivity": 4.67, "refractive_index_at_589_nm": 2.31, "refractive_index_at_589_nm_by_polarisation": {"along a": 2.69, "along b": 1.93, "along c": 2.32}, "birefringence_at_long_wavelengths": 0.616, "birefringence_at_589_nm": 0.756, "abbe_number": null, "onset_of_direct_absorption_at_1_per_μm_eV": 1.79, "onset_above_band_gap_eV": 0.09, "onset_of_direct_absorption_at_10_per_μm_eV": 1.91, "direct_absorption_at_589_nm_per_μm": 14, "efficiency_of_an_ideal_solar_cell_0.5_μm_thick_by_direct_absorption_percent": 25.7}, "structure": {"cell": {"a": 12.108, "b": 3.728, "c": 15.456}, "sites": [["Cu", "4a", 0, 0, 0], ["C", "8c", 0.1323, 0.2376, 0.3085], ["C", "8c", 0.191, 0.1227, 0.8794], ["C", "8c", 0.1914, 0.0973, 0.2408], ["N", "8c", 0.1474, 0.5238, 0.4518], ["H", "8c", 0.043, 0.2559, 0.8082], ["H", "8c", 0.1472, -0.0135, 0.186], ["S", "4b", 0.25, 0.6522, 0.5137], ["Cl", "4a", 0, 0, 0.5948]], "relaxed_in": "r²SCAN+rVV10", "starting_structure": "a measured one from the Crystallography Open Database"}, "ground_state": {"method": "r²SCAN+rVV10", "program": "dft", "energy_above_hull_meV_per_atom": 294, "magnetic_order": "none"}, "notes_on_the_results": {"notes": ["Every transition is moved up by 0.89 eV, which makes the least direct gap 1.73 eV, as in HSE06. The band gap in HSE06 is 1.69 eV, and without phonons nothing is absorbed between the two.", "The transition across r²SCAN+rVV10's least direct gap, at the zone-boundary point k = (0, 0, 1), is forbidden or nearly so: its Kane energy 2|p|²/m is under 0.01 eV. The first transition at that point whose mean Kane energy is 1 eV or more lies 2.49 eV higher.", "Some polarisation reaches 1 per μm at 1.76 eV, and at 1.93 eV all of them do, a spread of 0.16 eV. By axis, it is first reached at 1.76 eV along a, 1.93 eV along b and 1.88 eV along c.", "Up to 9 eV, the mean ε₂, smoothed, has 5 peaks, of which the lowest in energy and the most prominent are 3.6 at 2.0 eV, 2.5 at 2.7 eV, 7.6 at 4.3 eV and 4.8 at 6.9 eV.", "Light of 589 nm lies above the direct gap, so the index there is the real part of a complex one, which we haven't tested and which can change fast with the wavelength. The mean index doesn't rise from 656 nm to 486, where it is 2.78 and 2.25, so it has no Abbe number.", "The mean indices, the absorption, its onsets and the efficiency are from n and k averaged over the three principal polarisations, whose permittivities are the eigenvalues of the complex tensor. The electronic permittivity is the mean of those eigenvalues in the static limit, and so needn't be the mean index squared. At 589 nm the three polarisations have indices of 1.93, 2.32 and 2.69, and coefficients 4πk/λ of 3.7, 4.2 and 33 per μm. Where the polarisations differ much, a real film or powder can be far from their mean, depending on its grains' size and orientation.", "Sunlight (AM1.5G) offers 22.7 mA/cm² above the band gap of 1.69 eV, of which a film 500 nm thick on a mirror, with no reflection at its front, absorbs 20.1. With only the radiative loss of a perfect absorber with that gap, a film's efficiency would be 25.7%. That is as uncertain as the absorption near the edge.", "The shift exceeds the gap that it corrects, so the strength of the absorption near the edge is uncertain. Local fields would lower the index and the absorption most for light polarised perpendicular to its layers. In our tests on four layered semiconductors, that index less the one within the layers was 0.2 to 0.6 too high, so a large birefringence may be half the real one, and a small one many times too small or of the wrong sign.", "The remaining notes are on the crystal's structure and ground state.", "Its volume ends 6% smaller than in the measured structure from which it began. The calculation leaves out thermal and zero-point expansion."]}, "run_times": {"this_property": ["HSE06 single point with band energies (30 atoms, 48 k-points, bands at 4 k-points): 68 s on 16 vCPUs (AMD EPYC).", "r²SCAN+rVV10 single point with independent-particle optics, 2 runs (30 atoms, 144 k-points): 26 s (1 k-point for the optics, 38 empty bands) and 3.4 min (80 empty bands) on 16 vCPUs (AMD EPYC).", "Together these used 80 vCPU-minutes."]}}